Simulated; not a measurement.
{"formula": "Mg2Au2Ga3", "space_group": "C2/m", "property": "optical response and colour of a metal", "method": {"name": "r²SCAN", "program": "dft", "known_error": "In our tests on 21 metals, its reflectance near 633 nm missed the measured one by 4 percentage points in the median, but by 19 to 28 in copper, TiN and AuAl₂, and in an earlier test by 38 in VN."}, "notes": ["The spectrum is that of independent particles, without local fields or spin–orbit coupling. The free electrons' damping isn't calculated, but taken as 0.1 eV. The transitions between bands are smeared by 0.1 eV, and their lifetimes, which would smooth peaks and dips, are left out.", "A reflectance is a flat surface's at normal incidence, and the colour is that of its mirror reflection in daylight. They and ε are means over polarisations. The film is free-standing and has that mean ε, and the sunlight is AM1.5G. The sphere is far smaller than the wavelength, and a value for a range is a mean over photon energy.", "r²SCAN puts the filled d bands of Au too high, so any transitions from them begin too low, in a true metal by some tenths of an eV.", "The lowest plasmon is taken as the first energy at which ε₁ rises through zero with an ε₂ under 2, or under 5 if that zero is sharp. The strongest peak of energy loss can lie far higher. Over 8 eV ε₁ often grazes zero, so the plasmon can be many eV wide, and another zero could have counted. Its energy hasn't been tested against measurement."], "values": {"unscreened_plasma_energy_of_free_electrons_eV": 6.46, "least_unscreened_plasma_energy_over_polarisations_eV": 5.78, "polarisation_of_plasmon_and_onset": "in the direction in which the crystal conducts best", "lowest_plasmon_eV": 12.22, "interband_onset_eV": null, "reflectance_percent": {"450 nm": 67, "550 nm": 68, "633 nm": 67, "650 nm": 67}, "permittivity_at_633_nm": {"ε1": -12, "ε2": 26}, "interband_ε2": {"0.5 eV": 71, "0.75 eV": 55, "1 eV": 44, "1.25 eV": 38, "1.5 eV": 30, "2 eV": 26, "3 eV": 14, "5 eV": 3.2}, "plasmonic_quality_−ε1/ε2_at_633_nm": 0.44, "colour_CIELAB": {"L*": 86, "a*": 0, "b*": 0, "C*": 1}, "sunlight_absorbed_by_an_opaque_piece_percent": 28, "daylight_through_a_10_nm_film_percent": 17, "width_of_hyperbolic_range_eV": 0.0, "absorption_of_a_small_sphere_in_water_um2_per_um3": {"400 to 700 nm": 12, "700 to 1350 nm": 3.5}, "mean_interband_ε2_from_800_to_2500_nm": 46}, "structure": {"cell": {"a": 9.62, "b": 4.175, "c": 6.896, "beta": 112.9}, "sites": [["Mg", "4i", 0.3422, 0, 0.1955], ["Au", "4i", 0.356, 0, 0.7816], ["Ga", "2a", 0, 0, 0], ["Ga", "4i", 0.1115, 0, 0.4457]], "relaxed_in": "r²SCAN", "starting_structure": "a calculated one from the Alexandria database"}, "ground_state": {"method": "r²SCAN", "program": "dft", "energy_above_hull_meV_per_atom": 67, "magnetic_order": "none"}, "notes_on_the_results": {"notes": ["The free electrons' plasma energy is 6.46 eV (6.8 at 10° from c, 6.7 along b and 5.8 at 13° from a). The plasmon is given for light polarised in the direction in which the crystal conducts best. With the transitions between bands, the lowest plasmon lies at 12.22 eV, where that polarisation's ε₁ rises through zero and ε₂, with the free electrons' part, is 1.0.", "For light polarised in the direction in which the crystal conducts best, the ε₂ of the transitions between bands is already over 1 at 0.3 eV, the lowest energy that is looked at, so no onset is given. A clear window, in which it stays under 1 just above the plasmon, is looked for only where the plasmon lies under 5 eV.", "At 633 nm, depending on the polarisation, the reflectance runs from 64 to 70%, a contrast of 7 points by the unrounded values.", "The absorption of a small sphere of it in water has no strong, clear peak between 0.5 and 5 eV, but rises to 138 μm² per μm³ by 5 eV. The sphere's plasmon needs ε₁ near −3.5 and a small ε₂."]}, "run_times": {"this_property": ["r²SCAN single point with independent-particle optics (7 atoms, 480 k-points, 240-point k-mesh for the optics, 88 bands, k·p interpolation between the k-points): 98 s on 4 vCPUs (AMD EPYC)."]}}